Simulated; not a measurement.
{"formula": "Cs4OsO6", "space_group": "R-3c", "property": "electric field gradients and quadrupole couplings", "method": {"name": "r²SCAN", "program": "dft", "known_error": "These runs use's own PAW data, which differ from the ground state's."}, "notes": ["The gradients are for atoms at rest. Vzz is the tensor's principal value of largest size. A coupling is the size of eQVzz/h, for the isotope's tabulated quadrupole moment Q (Stone, IAEA, INDC(NDS)-0833, 2021). A site's number counts its element's sites in the structure's order.", "Spin–orbit coupling is left out, which can move the gradients at and beside Os. In our tests it moved some heavy elements' by next to nothing, and Bi's in Bi₂Se₃ by over half.", "We haven't compared a gradient at Os with measurement, so the known error doesn't cover it.", "The remaining notes are on the crystal's structure and ground state.", "The gap in r²SCAN is typically 20 to 30% too narrow, by our tests.", "With spin–orbit coupling a gap in r²SCAN is usually too narrow, so it needn't be nearer the real one than the gap without."], "structure": {"cell": {"a": 10.968, "c": 14.227}, "sites": [["Cs", "6a", 0, 0, 0.25], ["Cs", "18e", 0.3603, 0, 0.25], ["Os", "6b", 0, 0, 0], ["O", "36f", 0.0116, 0.144, 0.4244]], "relaxed_in": "r²SCAN", "starting_structure": "a calculated one from the Alexandria database"}, "values": {"sites": {"Cs1": {"Vzz_1e21_V_per_m2": -30.3, "asymmetry": 0.0, "isotope": "133Cs", "quadrupole_coupling_size_MHz": 2.51, "highest_NQR_line_MHz": 0.538}, "Cs2": {"Vzz_1e21_V_per_m2": -15.1, "asymmetry": 0.27, "isotope": "133Cs", "quadrupole_coupling_size_MHz": 1.26, "highest_NQR_line_MHz": 0.267}, "Os": {"Vzz_1e21_V_per_m2": -2.1, "asymmetry": 0.0, "Vzz_axis": "along c", "isotope": "189Os", "quadrupole_coupling_size_MHz": 43.7, "highest_NQR_line_MHz": 21.9}, "O": {"Vzz_1e21_V_per_m2": 2.48, "asymmetry": 0.07, "isotope": "17O", "quadrupole_coupling_size_MHz": 1.54, "highest_NQR_line_MHz": 0.461}}}, "ground_state": {"method": "r²SCAN", "program": "dft", "energy_above_hull_meV_per_atom": 0, "magnetic_order": "none"}, "notes_on_the_results": {"notes": ["By Löwdin's projections in the DFT code, Os's d orbitals hold 5.37 electrons, and dxy + dx²−y² − (dxz + dyz)/2 − dz² is −0.02, with z along the axis of Vzz. These counts move charge from anions to cations, so they compare only between sites with like neighbours, and to about 0.03 electron. A positive imbalance makes Vzz more positive, but uneven p orbitals, which aren't counted, often outweigh it."]}, "run_times": {"this_property": ["r²SCAN single point with electric field gradients (22 atoms, 108 k-points): 35 s on 4 vCPUs (Intel Xeon).", "r²SCAN single point (22 atoms, 108 k-points): 26 s on 4 vCPUs (AMD EPYC).", "Together these used 4.1 vCPU-minutes."]}}